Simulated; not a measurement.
{"formula": "LaAs", "space_group": "Fm-3m", "property": "phonon spectrum", "method": {"name": "harmonic phonons by finite displacements in r²SCAN+rVV10", "program": "The DFT code for the forces and phonopy 4.13 for the interpolation, with our own scripts for the force constants and sums", "known_error": "In our tests on crystals that r²SCAN makes metals without moments, the entropy at 298 K was typically 2% from the measured one and at worst 13% too low (13 crystals), the highest optical frequency at Γ, without any longitudinal shift, typically 4% and at worst 14% (14), and the zone's boundary wasn't tested."}, "notes": ["The force constants are from frozen waves at 8 distinct wavevectors, on a superlattice that is at least 17 Å across.", "The electrons are smeared by 0.15 eV, which weakens any anomaly that comes from the Fermi surface.", "The sums over the modes are given whether or not the crystal survives to each temperature, and leave out anharmonicity, thermal expansion and the electrons' part.", "The k-points can move a metal's low modes far: in our tests a denser mesh raised one by half in one metal, and made a large imaginary one real in another.", "An instability that the Fermi surface causes between the calculated wavevectors could be missed, as could a weak one to a uniform strain.", "The Debye temperature is that of a Debye spectrum with the same mean frequency, and can lie far from the usual one, which rests on the sound waves.", "The dispersion's lines are in the reciprocal axes of the conventional cell, and run from Γ up to the wave that doubles the primitive cell. A point with * is interpolated, which is least sure for the lowest branches, and can make a real mode imaginary."], "caution": "Some of these results are doubtful; see the notes after them.", "values": {"has_imaginary_modes": false, "highest_frequency_cm-1": 203, "optical_frequencies_at_gamma_cm-1": [125, 125, 125], "frequencies_at_zone_boundary_cm-1": {"X": [80, 80, 116, 133, 133, 152], "L": [96, 96, 136, 136, 164, 174]}, "dispersion_cm-1": {"(ζ, 0, 0)": {"ζ = 0": [0, 0, 0, 125, 125, 125], "ζ = 1/4*": [33, 33, 66, 133, 133, 158], "ζ = 1/2": [55, 55, 113, 136, 136, 175], "ζ = 3/4*": [73, 73, 130, 133, 133, 154], "ζ = 1": [80, 80, 116, 133, 133, 152]}, "(ζ, ζ, 0)": {"ζ = 0": [0, 0, 0, 125, 125, 125], "ζ = 1/4*": [48, 58, 84, 133, 140, 180], "ζ = 1/2": [79, 96, 137, 138, 148, 174], "ζ = 3/4*": [95, 105, 117, 136, 150, 158], "ζ = 1": [80, 80, 116, 133, 133, 152]}, "(ζ, ζ, ζ)": {"ζ = 0": [0, 0, 0, 125, 125, 125], "ζ = 1/8*": [36, 36, 54, 130, 130, 158], "ζ = 1/4": [66, 66, 98, 137, 137, 197], "ζ = 3/8*": [87, 87, 134, 138, 138, 198], "ζ = 1/2": [96, 96, 136, 136, 164, 174]}}, "density_of_states": {"bin_width_cm-1": 20, "percent_of_modes": [0, 1, 3, 7, 18, 9, 29, 20, 8, 4, 0]}, "mean_frequency_cm-1": 124, "mean_frequency_by_element_cm-1": {"La": 110, "As": 138}, "debye_temperature_of_the_mean_frequency_K": 238, "widest_gap_cm-1": 0, "zero_point_energy_meV_per_atom": 23.1, "vibrational_free_energy_meV_per_atom": {"50 K": 22, "100 K": 17, "200 K": -6, "298 K": -42, "600 K": -194, "1000 K": -457}, "vibrational_entropy_J_per_K_mol_atoms": {"50 K": 4.5, "100 K": 14.8, "200 K": 29.8, "298 K": 39.2, "600 K": 56.4, "1000 K": 69.1}, "isochoric_heat_capacity_J_per_K_mol_atoms": {"50 K": 10.0, "100 K": 19.1, "200 K": 23.3, "298 K": 24.2, "600 K": 24.7, "1000 K": 24.9}, "isochoric_specific_heat_at_298_K_J_per_g_K": 0.226, "mean_on_site_force_constant_N_per_m": {"La": 108, "As": 88}, "rms_displacement_along_one_axis_at_298_K_Å": {"La": 0.078, "As": 0.084}, "rms_displacement_along_one_axis_at_0_K_Å": {"La": 0.035, "As": 0.042}}, "structure": {"cell": {"a": 6.176}, "sites": [["La", "4a", 0, 0, 0], ["As", "4b", 0.5, 0.5, 0.5]], "relaxed_in": "r²SCAN+rVV10", "starting_structure": "a measured one from the Crystallography Open Database"}, "ground_state": {"method": "r²SCAN+rVV10", "program": "dft", "energy_above_hull_meV_per_atom": 0, "magnetic_order": "none"}, "notes_on_the_results": {"notes": ["The zone's boundary is listed only where a wave doubles the cell. The softest mode there has 64% of its kinetic energy on La and 36% on As, and moves the atoms mostly across the wavevector.", "The spectrum has no gap wider than 6 cm⁻¹.", "It's calculated as a metal, without LO–TO splitting, so if the real crystal has a gap, the top of each band of modes may be too low.", "The remaining notes are on the crystal's structure and ground state.", "The ground state's bands, in r²SCAN+rVV10, touch or overlap only slightly, and that functional can close a real gap."]}, "run_times": {"this_property": ["r²SCAN+rVV10 single point (2 atoms, 16×16×16 k-mesh): 8 s on 4 vCPUs (AMD EPYC).", "r²SCAN+rVV10 single point, 11 runs: from 15 s (4 atoms, 2,048 k-points) to 90 s (8 atoms, 1,024 k-points) on 16 vCPUs (AMD EPYC), summing to 9.4 min.", "phonopy, phonon spectrum and thermal properties from given force constants (2 atoms): 3 s on 4 vCPUs (AMD EPYC).", "phonopy, phonon density of states from given force constants (2 atoms): 3 s on 4 vCPUs (AMD EPYC).", "phonopy, phonon dispersion from given force constants (2 atoms): 2 s on 4 vCPUs (AMD EPYC).", "Together these used 2.5 vCPU-hours."]}}